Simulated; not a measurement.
{"formula": "Li4As2O7", "space_group": "P-1", "property": "refractive index and optical absorption", "method": {"name": "r²SCAN by independent particles, moved to HSE06's gap, without excitons, local fields, phonons or spin–orbit coupling", "program": "dft", "known_error": "In our tests on 54 crystals with direct gaps over 1.2 eV, it missed the refractive index measured below the gap by 3% on average, while Abbe numbers were about a quarter too high, and absorption near the edge was often only half the measured."}, "notes": ["The remaining notes are on the crystal's structure and ground state.", "The gap in r²SCAN is typically 20 to 30% too narrow, by our tests."], "values": {"refractive_index_at_long_wavelengths": 1.63, "electronic_permittivity": 2.65, "refractive_index_at_589_nm": 1.64, "refractive_index_at_589_nm_by_polarisation": {"nearly perpendicular to the ab plane": 1.64, "at 7° from b": 1.64, "nearly perpendicular to the bc plane": 1.65}, "birefringence_at_long_wavelengths": 0.011, "birefringence_at_589_nm": 0.012, "abbe_number": 57, "onset_of_direct_absorption_at_1_per_μm_eV": 6.34, "onset_above_band_gap_eV": 0.34, "onset_of_direct_absorption_at_10_per_μm_eV": 6.92, "direct_absorption_at_589_nm_per_μm": 0, "efficiency_of_an_ideal_solar_cell_0.5_μm_thick_by_direct_absorption_percent": 0.0}, "structure": {"cell": {"a": 5.272, "b": 7.855, "c": 8.142, "alpha": 63.48, "beta": 89.63, "gamma": 89.53}, "sites": [["Li", "2i", 0.1827, 0.3669, 0.0193], ["Li", "2i", 0.1898, 0.5245, 0.5963], ["Li", "2i", 0.3113, 0.2375, 0.4552], ["Li", "2i", 0.3145, 0.8173, 0.7463], ["As", "2i", 0.1821, 0.945, 0.3235], ["As", "2i", 0.3193, 0.6512, 0.1756], ["O", "2i", 0.1303, 0.052, 0.6528], ["O", "2i", 0.1786, 0.4944, 0.3702], ["O", "2i", 0.1923, 0.6374, 0.9935], ["O", "2i", 0.2459, 0.8821, 0.1443], ["O", "2i", 0.3108, 0.1618, 0.2495], ["O", "2i", 0.3234, 0.7793, 0.5123], ["O", "2i", 0.3682, 0.3776, 0.814]], "relaxed_in": "r²SCAN", "starting_structure": "a calculated one from the Materials Cloud three-dimensional crystals database, as copied in the data set Massive Atomic Diversity"}, "ground_state": {"method": "r²SCAN", "program": "dft", "energy_above_hull_meV_per_atom": 8, "magnetic_order": "none"}, "notes_on_the_results": {"notes": ["Every transition is moved up by 1.27 eV, which makes the least direct gap 6.04 eV, as in HSE06. The band gap in HSE06 is 6.00 eV, and without phonons nothing is absorbed between the two.", "The transition across r²SCAN's least direct gap, at Γ, is forbidden or nearly so: its Kane energy 2|p|²/m is under 0.01 eV. The first transition at that point whose mean Kane energy is 1 eV or more lies 0.52 eV higher.", "Direct absorption that is under 1 per μm, but can still matter in a thick piece, begins at the least direct gap of 6.04 eV.", "Some polarisation reaches 1 per μm at 6.14 eV, and at 6.59 eV all of them do, a spread of 0.45 eV. The first polarisation lies at 33° from b and the last at 6° from a, 66° apart.", "Up to 13 eV, the mean ε₂, smoothed, has peaks of 2.2 at 8.6 eV and 3.7 at 12.0 eV.", "The onsets share the error of HSE06's gap. In our tests on crystals other than halides to which it gave 4 to 6 eV, HSE06 missed 14 measured band gaps by 0.4 eV on average, nearly always too narrow, and 28 edges of absorption by as much, either way."]}, "run_times": {"this_property": ["HSE06 single point with band energies (26 atoms, 24 k-points, bands at 4 k-points): 31 s on 16 vCPUs (AMD EPYC).", "r²SCAN single point with independent-particle optics, 2 runs (26 atoms, 60 k-points): 28 s (1 k-point for the optics, 46 empty bands) and 3.1 min (70 empty bands) on 16 vCPUs.", "Together these used 66 vCPU-minutes."]}}